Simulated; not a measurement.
{"formula": "CuAlGeSe4", "space_group": "I-4", "property": "surface energy and band edges", "of": {"face": "(1 1 0)", "terminations": ["Se, with CuGe at 0.09 Å beneath it as cut", "AlSe2, with Se at 1.87 Å beneath it as cut"]}, "method": {"name": "r²SCAN on a slab", "program": "dft"}, "notes": ["The cut breaks 2.4 Al–Se (2.41 Å), 2.4 Cu–Se (2.43 Å) and 2.4 Ge–Se (2.39 Å) bonds per nm², for the two new faces together.", "The slab's two sides differ, so its energy and stress are their means, and any pair of numbers is in the order of the terminations.", "The slab is bare and stoichiometric. A learned potential (PET-OMat) chose its cut.", "The remaining notes are on the crystal's structure and ground state.", "r²SCAN puts Cu's and Ag's filled d levels too high, so such a compound's gap is typically 0.6 to 1.1 eV too narrow, and can close."], "caution": "Some of these results are doubtful; see the notes after them.", "values": {"mean_surface_energy_J_per_m2": null, "ionisation_energy_eV": null, "electron_affinity_eV": null}, "structure": {"cell": {"a": 5.526, "c": 10.735}, "sites": [["Cu", "2a", 0, 0, 0], ["Al", "2c", 0, 0.5, 0.25], ["Ge", "2b", 0, 0, 0.5], ["Se", "8g", 0.2359, 0.2582, 0.6312]], "relaxed_in": "r²SCAN", "starting_structure": "a calculated one from the Materials Project", "slab": {"atoms": 42, "thickness_A": 23.4, "surface_cell": {"a": 6.64, "b": 6.64, "gamma": 107.9}}}, "ground_state": {"method": "r²SCAN", "program": "dft", "energy_above_hull_meV_per_atom": 0, "magnetic_order": "none"}, "notes_on_the_results": {"notes": ["As cut, the slab has an electric field inside, from a polar cut or from charge that passes between its sides, and it wasn't relaxed. Another termination of this face needn't have one. Such a field tilts a slab's levels, and makes its energy depend on its thickness. So its figures are unreliable, and none is given as a value."], "on_the_method": {"known_error": "None applies, since it gives no value."}}, "run_times": {"this_property": ["The learned potential PET-OMat, first guess at the structure, which DFT may not use (7 atoms): 11 s on 4 vCPUs (AMD EPYC).", "The learned potential PET-OMat, screening and relaxations of candidate slabs, 4 runs (at most 128 atoms): from 73 s (1 face) to 7.3 min (14 faces) on 16 vCPUs, summing to 12 min.", "r²SCAN single point, 35 runs: from 17 s (42 atoms, 6 k-points, cell with vacuum) to 7.2 min (84 atoms, 35 k-points, cell with vacuum) on 16 vCPUs (AMD EPYC), summing to 56 min.", "r²SCAN single point, 7 runs: from 12 s (7 atoms, 112 k-points) to 26 s (14 atoms, 56 k-points) on 4 vCPUs (AMD EPYC), summing to 2.1 min.", "r²SCAN relaxation in a fixed cell, 7 runs (cell with vacuum): from 71 s (42 atoms, 6 k-points, 13 steps) to 4.2 min (84 atoms, 20 k-points, 5 steps) on 16 vCPUs (AMD EPYC), summing to 16 min.", "r²SCAN single point with band energies, 2 runs (cell with vacuum): 2.9 min (56 atoms, 18 k-points, bands at 22 k-points) and 4.5 min (84 atoms, 15 k-points, bands at 17 k-points) on 16 vCPUs (AMD EPYC).", "r²SCAN single point with band energies, 2 runs (7 atoms, bands at 1 k-point): 7 s (4×4×4 k-mesh) and 9 s (5×5×5 k-mesh) on 4 vCPUs (AMD EPYC).", "HSE06 single point with band energies (7 atoms, 5×5×5 k-mesh, bands at 4 k-points): 32 s on 16 vCPUs (AMD EPYC).", "HSE06 single point, 3 runs (6 k-points, cell with vacuum): from 2.8 min (42 atoms) to 8.7 min (56 atoms) on 16 vCPUs (AMD EPYC), summing to 19 min.", "Together these used 30 vCPU-hours.", "These runs were for 9 cuts of its faces together."]}}